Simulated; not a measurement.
{"formula": "CsNbF6", "space_group": "R-3", "property": "Seebeck coefficient against doping and temperature", "of": {"carriers": "holes"}, "method": {"name": "Boltzmann equation at a constant relaxation time, on r²SCAN's bands with spin–orbit coupling", "program": "The DFT code and BoltzTraP2 26.3.1", "known_error": "In our only tests with gaps over 1 eV in r²SCAN, on three oxides and TiCoSb, whose gaps reach 2.2 eV, it fell short of all 14 measured coefficients, typically by a third."}, "notes": ["BoltzTraP2 interpolated the bands from 50 k-points that symmetry leaves distinct, and misses further points near the edges by about 1 meV.", "Each mass is that of one parabolic band with as many holes and the same conductivity or Seebeck coefficient.", "The values without an axis are for grains of all orientations side by side.", "While one sign of carrier conducts, the coefficient depends on how the relaxation time changes with energy, and not on its length. The second set of values has scattering in proportion to the density of states, which in doped crystals missed measurements by more, nearly always falling short, and sometimes had the wrong sign.", "Doping only moves the Fermi level in the static crystal's bands, which is crude at 10²¹ per cm³. Phonon drag and polarons are left out, and whether the crystal can be so doped or so heated isn't calculated.", "The remaining notes are on the crystal's structure and ground state.", "The gap of a halide in r²SCAN is typically 25 to 35% too narrow, by our tests."], "caution": "Some of these results are doubtful; see the notes after them.", "structure": {"cell": {"a": 7.869, "c": 8.106}, "sites": [["Cs", "3a", 0, 0, 0], ["Nb", "3b", 0, 0, 0.5], ["F", "18f", 0.0502, 0.2162, 0.6381]], "relaxed_in": "r²SCAN", "starting_structure": "a measured one from the Crystallography Open Database"}, "values": {"net_doping_per_cm3": [1e+18, 1e+19, 1e+20, 1e+21], "seebeck_coefficient_microvolt_per_K": {"300 K": [881, 682, 484, 285], "600 K": [931, 733, 535, 336], "900 K": [953, 755, 556, 357]}, "seebeck_coefficient_with_scattering_by_density_of_states_microvolt_per_K": {"300 K": [892, 693, 495, 298], "600 K": [969, 771, 573, 375], "900 K": [996, 798, 600, 401]}, "seebeck_coefficient_by_axis_microvolt_per_K": {"a": {"300 K": [874, 675, 477, 277], "600 K": [923, 725, 526, 328], "900 K": [946, 748, 550, 351]}, "c": {"300 K": [908, 710, 511, 314], "600 K": [955, 757, 559, 360], "900 K": [967, 769, 571, 372]}}, "conductivity_over_relaxation_time_1e18_per_ohm_m_s": {"300 K": [0.00073, 0.0073, 0.073, 0.7], "600 K": [0.00051, 0.0051, 0.051, 0.5], "900 K": [0.00042, 0.0042, 0.042, 0.41]}, "conductivity_over_relaxation_time_by_axis_1e18_per_ohm_m_s": {"a": {"300 K": [0.00086, 0.0086, 0.086, 0.83], "600 K": [0.00056, 0.0056, 0.056, 0.55], "900 K": [0.00045, 0.0045, 0.044, 0.44]}, "c": {"300 K": [0.00047, 0.0047, 0.047, 0.46], "600 K": [0.00041, 0.0041, 0.041, 0.41], "900 K": [0.00037, 0.0037, 0.037, 0.37]}}, "fermi_level_below_the_valence_band_top_eV": {"300 K": [-0.23, -0.17, -0.11, -0.05], "600 K": [-0.49, -0.37, -0.25, -0.13], "900 K": [-0.76, -0.58, -0.4, -0.22]}, "conductivity_mass_in_electron_masses": {"300 K": [38, 38, 39, 40], "600 K": [55, 55, 56, 56], "900 K": [67, 67, 67, 68]}, "seebeck_mass_in_electron_masses": {"300 K": [20, 20, 20, 20], "600 K": [15, 15, 15, 15], "900 K": [12, 12, 12, 12]}, "highest_power_factor_over_relaxation_time_1e10_W_per_m_K2_s": {"300 K": 5.7, "600 K": 5.6, "900 K": 5.3}, "doping_at_that_power_factor_per_cm3": {"300 K": 1e+21, "600 K": 1e+21, "900 K": 1e+21}, "seebeck_coefficient_at_that_power_factor_microvolt_per_K": {"300 K": 285, "600 K": 336, "900 K": 357}, "gap_of_these_bands_eV": 6.17}, "ground_state": {"method": "r²SCAN", "program": "dft", "energy_above_hull_meV_per_atom": 0, "magnetic_order": "none"}, "notes_on_the_results": {"notes": ["The holes are so heavy that they may hop rather than move in bands, which the calculation assumes.", "The bands have a gap of 6.17 eV, against a gap of 6.21 eV without spin–orbit coupling.", "Within 0.3 eV of their top, the valence bands have maxima at the zone-boundary point k = (0.5, 0, 0.5) (one valley), at a point near k = (0, 0, 0.75) (2 valleys, 0.04 eV lower), at a point near k = (0, 0, 0.79) (2 valleys, 0.07 eV lower) and at Γ (one valley, shared by 2 bands, 0.28 eV lower). Here k is in the reciprocal axes of the conventional cell. Valleys with a barrier of under 15 meV between them count as one.", "The highest power factor is sought among the dopings of 10¹⁷ to 10²¹ per cm³ that give the coefficient the carriers' own sign, and leave the Fermi level within 0.5 eV of the gap. At 300, 600 and 900 K it is still rising at one of those limits."]}, "run_times": {"this_property": ["r²SCAN+SOC single point with band energies, 2 runs (8 atoms, 81 k-points): 6 s (bands at 40 k-points) and 8 s (bands at 50 k-points) on 16 vCPUs (AMD EPYC).", "BoltzTraP2, band interpolation and Boltzmann transport (8 atoms, 15 bands, 50 irreducible k-points): 9 s on 4 vCPUs (Intel Xeon).", "BoltzTraP2, band interpolation and search for valleys (8 atoms, 15 bands, 50 irreducible k-points): 2 s on 4 vCPUs (Intel Xeon).", "Together these used 4.5 vCPU-minutes."]}}